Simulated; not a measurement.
{"formula": "BaPtBiAs", "space_group": "Cmcm", "property": "Bader charges", "method": {"name": "r²SCAN+rVV10, with Bader's analysis of the density", "program": "our DFT code", "known_error": "In our tests on over 100 crystals, our DFT code's and VASP's mean charges of an element differed by 0.01 e in the median, and by about 0.3 e at most, in perchlorates, where our DFT code's match a calculation with all the electrons."}, "notes": ["A Bader charge is not an oxidation state: in a salt it's usually smaller, and in an alloy it also counts how the atoms share the space.", "Our own script averages the atoms' charges, and gives any maximum of the density on a bond between two like atoms of a non-metal or metalloid to those atoms.", "Electrons between the atoms, as in an electride, count as an atom's unless the density has a maximum there.", "The values leave out spin–orbit coupling."], "structure": {"cell": {"a": 4.847, "b": 18.137, "c": 4.824}, "sites": [["Ba", "4c", 0, 0.0964, 0.25], ["Pt", "4c", 0, 0.3312, 0.25], ["Bi", "4c", 0, 0.7508, 0.25], ["As", "4c", 0, 0.4664, 0.25]], "relaxed_in": "r²SCAN+rVV10", "starting_structure": "a calculated one, made by putting other elements into a structure from the Materials Project or the Crystallography Open Database and relaxing it with the learned potential PET-OMat"}, "values": {"mean_charges_e": {"Ba": 1.31, "Pt": -0.98, "Bi": 0.27, "As": -0.6}, "mean_basin_volumes_Å3": {"Ba": 26.9, "Pt": 26.2, "Bi": 25.4, "As": 27.4}}, "ground_state": {"method": "r²SCAN+rVV10", "program": "our DFT code", "energy_above_hull_meV_per_atom": 39, "magnetic_order": "none"}, "run_times": {"this_property": ["Our DFT code, r²SCAN+rVV10 single point with Bader charges (8 atoms, 448 k-points): 16 s on 16 vCPUs (AMD EPYC)."]}}